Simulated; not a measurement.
{"material": "amorphous Si₀.₇La₀.₃O₁.₈₅ on monolayer WS₂", "family": "amorphous insulators on monolayer channels", "design": {"channel": "WS2", "host": "Si", "guest": "La", "share": 0.3, "nitrogen": 0}, "what": "one periodic stack of amorphous Si₀.₇La₀.₃O₁.₈₅ and monolayer WS₂, with two interfaces", "formula": "La12W12H8O78S24Si28", "method": "A stack is periodic, with one perfect trigonal prismatic sheet of 12 formula units between the two faces of a film of the insulator. The film was melted and quenched alone by the learned potential PET-MAD, with every mass set to 25 u, and four hydrogens on each face, which extra anions balance (two H₂O in an oxide). Restraints kept it within 21 Å, the anions apart, and each hydrogen on an anion near its face. That potential, with D3's dispersion, laid the sheet on the film and set the stack's height. Then r²SCAN+rVV10 relaxed its atoms for up to about eight steps at Γ, and r²SCAN at one other k-point lined up the sheet and the film's middle by the potentials at their atoms. The insulator's edges are medians over 6 cells of the glass alone, which PET-MAD quenched and r²SCAN relaxed. They are from PBE0 with 1/ε∞ of exact exchange, in one snapshot of PET-MAD's zero-point and 300 K vibrations. The sheet is cut from the 2H crystal, as r²SCAN+rVV10 relaxes that. Its edges are the free sheet's in HSE06, each moved as spin–orbit coupling moves r²SCAN's. The code is our DFT code, but for the crystal, the spin–orbit shifts and the glass's ε∞, which are VASP's.", "check_against_measurements": {"summary": "This method failed its check, against 20 barriers for holes by photoemission on MoS₂ and WS₂ of one or more layers. A change of insulator was 1.31 eV off (root mean square), where 0.5 was allowed and predicting no change gives 1.28. The values were 1.0 eV off, and the worst, one each of TiO₂ and ZnO, 2.5 eV. Three changes of channel on silica were 0.95 eV off, against 0.57. Six conduction edges by internal photoemission were from 0.4 eV too low to 1.4 eV too high. These figures are from before hydrogen was tethered to the anions in the melt. The channel's gap, which the barrier for electrons subtracts, is unchecked, as are the density, the permittivity and the bonds.", "properties": {}}, "caveats": ["The barriers rest on the dipoles of the film's faces, which the potential and the assumed amount of hydrogen set, and the standard errors leave that out. The potential feels no long-range field, and nothing keeps a film unpolarised. So a stack's barriers are for the film's middle, between faces whose own can differ by 2 eV. An insulator that is grown on a sheet may meet it quite differently, and its screening of the sheet's gap isn't included.", "A stack has a gap if r²SCAN gives it over 0.3 eV at its one k-point. The others are averaged in, and the mean is unsound if they are the majority.", "By our own rule, a cell is partly crystallised if its cations' strongest Bragg peak is over half a perfect crystal's. Glassy ones have 0.15 to 0.4 of it, and some lie between.", "The hybrid's gaps of these glasses can miss those of real films by about 2 eV either way. Silica's is 9.9 eV against a measured 8.9 (Afanas'ev and Stesmans, 2000).", "The quick quench leaves defects in some films, such as molecules of water, or silicon with under four anions."], "against_photoemission": "This very pair wasn't compared. In the check's SiO₂ on monolayer WS₂, the barrier for holes is 0.97 eV above one group's measured value. In the check's SiO₂ on multilayer WS₂, the insulator's conduction edge over the channel's valence edge is 0.59 eV above one group's measured value, and the barrier for holes is 0.85 eV above one group's measured value. This design may miss by another amount.", "this_stack": {"electron_barrier_ev": 2.069, "hole_barrier_ev": 3.734, "r2scan_gap_at_one_k_point_ev": 2.472}, "mean_of_all_stacks": {"electron_barrier_ev": 2.603, "hole_barrier_ev": 3.208, "percent_with_a_gap": 100.0}, "partly_crystallised": false, "strongest_bragg_peak_of_the_cations": 0.2, "closest_pair_across_without_hydrogen": {"atoms": "S–O", "angstrom": 2.85}, "hydrogens_on_no_anion": 0, "oxygens_with_two_or_more_hydrogens": 1, "silicons_with_under_four_anions": 0, "quench_ps": 14.4, "structure_from_learned_potential": {"lattice_angstrom": [[10.97, 0.0, 0.0], [-5.485, 9.5, 0.0], [0.0, 0.0, 25.771]], "sites_fractional": [["W", 0.1454, 0.6633, 0.0586], ["S", 0.8112, 0.3303, 0.0], ["S", 0.812, 0.3301, 0.1198], ["W", 0.3123, 0.9964, 0.0584], ["S", 0.9786, 0.6621, 0.998], ["S", 0.9792, 0.6645, 0.1191], ["W", 0.1448, 0.1631, 0.0584], ["S", 0.8118, 0.8299, 0.9973], ["S", 0.8099, 0.8271, 0.1174], ["W", 0.3121, 0.4964, 0.0584], ["S", 0.9777, 0.1634, 0.998], ["S", 0.9783, 0.1629, 0.1188], ["W", 0.4782, 0.8288, 0.0589], ["S", 0.1449, 0.4961, 0.9982], ["S", 0.1456, 0.4968, 0.1192], ["W", 0.4783, 0.3293, 0.0583], ["S", 0.1458, 0.9969, 0.9976], ["S", 0.1445, 0.9961, 0.1185], ["W", 0.6436, 0.6614, 0.0576], ["S", 0.3117, 0.3295, 0.998], ["S", 0.3116, 0.3293, 0.1189], ["W", 0.8113, 0.9959, 0.0584], ["S", 0.4775, 0.663, 0.9975], ["S", 0.4785, 0.662, 0.119], ["W", 0.6445, 0.162, 0.0594], ["S", 0.3121, 0.8295, 0.9981], ["S", 0.3114, 0.8298, 0.1193], ["W", 0.8122, 0.4973, 0.059], ["S", 0.48, 0.1629, 0.9982], ["S", 0.4779, 0.1634, 0.1193], ["W", 0.9784, 0.8291, 0.0579], ["S", 0.6456, 0.495, 0.9972], ["S", 0.6442, 0.4963, 0.1187], ["W", 0.9787, 0.3298, 0.059], ["S", 0.6446, 0.9961, 0.9986], ["S", 0.6458, 0.9957, 0.1197], ["O", 0.1347, 0.6156, 0.6781], ["O", 0.3896, 0.7562, 0.6494], ["O", 0.0512, 0.4656, 0.301], ["Si", 0.888, 0.3896, 0.321], ["O", 0.1007, 0.1209, 0.8143], ["Si", 0.9794, 0.0658, 0.7703], ["O", 0.3749, 0.2603, 0.7898], ["La", 0.2661, 0.3597, 0.3208], ["Si", 0.6264, 0.5372, 0.3843], ["O", 0.8283, 0.9573, 0.7947], ["O", 0.2022, 0.8911, 0.3599], ["Si", 0.4553, 0.2545, 0.4953], ["O", 0.4676, 0.5115, 0.3925], ["O", 0.7335, 0.6822, 0.7916], ["O", 0.2687, 0.8472, 0.4497], ["Si", 0.0555, 0.9835, 0.6641], ["Si", 0.6999, 0.8035, 0.775], ["La", 0.9632, 0.6585, 0.5891], ["Si", 0.196, 0.6162, 0.307], ["La", 0.6425, 0.8793, 0.6368], ["O", 0.4974, 0.406, 0.6112], ["O", 0.3484, 0.1516, 0.5387], ["Si", 0.2877, 0.6119, 0.6809], ["Si", 0.3856, 0.4761, 0.4492], ["O", 0.4346, 0.3956, 0.4911], ["Si", 0.0621, 0.2319, 0.4347], ["O", 0.566, 0.139, 0.3843], ["O", 0.8759, 0.4149, 0.3813], ["La", 0.4029, 0.2453, 0.7012], ["O", 0.7633, 0.2341, 0.7214], ["O", 0.6719, 0.8165, 0.7147], ["O", 0.3898, 0.8684, 0.7912], ["O", 0.6691, 0.5762, 0.3249], ["O", 0.9385, 0.9763, 0.2106], ["O", 0.2743, 0.4702, 0.6586], ["O", 0.0009, 0.456, 0.7572], ["O", 0.1359, 0.204, 0.2624], ["O", 0.6102, 0.3847, 0.3984], ["O", 0.0545, 0.0868, 0.4459], ["O", 0.2005, 0.1279, 0.6485], ["La", 0.6916, 0.7565, 0.497], ["O", 0.554, 0.7621, 0.8075], ["Si", 0.6264, 0.5553, 0.5938], ["O", 0.3181, 0.5851, 0.2906], ["O", 0.4953, 0.9371, 0.5693], ["O", 0.3105, 0.2041, 0.8841], ["O", 0.6141, 0.2874, 0.4991], ["Si", 0.7494, 0.5099, 0.6875], ["O", 0.204, 0.6545, 0.3697], ["O", 0.9374, 0.8524, 0.5384], ["O", 0.3049, 0.9905, 0.7211], ["O", 0.7865, 0.9704, 0.5474], ["O", 0.5923, 0.7378, 0.2411], ["O", 0.7296, 0.5715, 0.5445], ["O", 0.8305, 0.2237, 0.3069], ["La", 0.2614, 0.332, 0.5872], ["Si", 0.0378, 0.4289, 0.5136], ["La", 0.3278, 0.9383, 0.6295], ["O", 0.3329, 0.6323, 0.7421], ["O", 0.7366, 0.6394, 0.4273], ["Si", 0.7043, 0.229, 0.663], ["O", 0.9837, 0.2861, 0.4752], ["O", 0.1815, 0.4704, 0.5439], ["O", 0.804, 0.4496, 0.286], ["O", 0.9026, 0.0162, 0.3081], ["O", 0.1788, 0.7419, 0.2781], ["Si", 0.2542, 0.1393, 0.8265], ["O", 0.1285, 0.7396, 0.7673], ["Si", 0.809, 0.3193, 0.8666], ["Si", 0.9372, 0.9893, 0.5654], ["O", 0.1024, 0.9498, 0.2776], ["Si", 0.0435, 0.6053, 0.7302], ["O", 0.789, 0.6583, 0.2352], ["Si", 0.3941, 0.7228, 0.7954], ["Si", 0.2652, 0.899, 0.7734], ["O", 0.0198, 0.9902, 0.7245], ["O", 0.8397, 0.2451, 0.8174], ["Si", 0.281, 0.8166, 0.3897], ["Si", 0.5833, 0.004, 0.4009], ["O", 0.0081, 0.226, 0.3745], ["La", 0.1607, 0.9765, 0.488], ["O", 0.739, 0.6146, 0.6439], ["Si", 0.1078, 0.8248, 0.3075], ["O", 0.9461, 0.7069, 0.3216], ["O", 0.9596, 0.4358, 0.8922], ["O", 0.5906, 0.9743, 0.4617], ["O", 0.7291, 0.0223, 0.3761], ["O", 0.5844, 0.6756, 0.5801], ["O", 0.8935, 0.3892, 0.5443], ["Si", 0.4795, 0.2234, 0.3848], ["La", 0.5912, 0.473, 0.8215], ["O", 0.5345, 0.1561, 0.6617], ["O", 0.1801, 0.8116, 0.5568], ["La", 0.3283, 0.7433, 0.5167], ["O", 0.6234, 0.4359, 0.728], ["Si", 0.8038, 0.597, 0.2903], ["Si", 0.8647, 0.1194, 0.3403], ["O", 0.2254, 0.3698, 0.4296], ["O", 0.7277, 0.4004, 0.8502], ["O", 0.4451, 0.8741, 0.374], ["O", 0.3059, 0.6235, 0.8443], ["O", 0.2409, 0.9857, 0.8195], ["O", 0.0668, 0.569, 0.4819], ["O", 0.7152, 0.1844, 0.9046], ["Si", 0.0239, 0.04, 0.2643], ["La", 0.8242, 0.4763, 0.4564], ["O", 0.4371, 0.6269, 0.474], ["Si", 0.8971, 0.2859, 0.7595], ["O", 0.7492, 0.1423, 0.6253], ["O", 0.9034, 0.6058, 0.7119], ["O", 0.3857, 0.1722, 0.4396], ["O", 0.0772, 0.1281, 0.55], ["O", 0.98, 0.2029, 0.7453], ["O", 0.7668, 0.3979, 0.6491], ["O", 0.9221, 0.9711, 0.6292], ["O", 0.3894, 0.2381, 0.3401], ["La", 0.6939, 0.1325, 0.5343], ["O", 0.0714, 0.851, 0.6473], ["H", 0.9011, 0.8763, 0.2064], ["H", 0.7087, 0.6756, 0.2341], ["H", 0.5002, 0.6929, 0.2581], ["H", 0.6454, 0.8295, 0.2567], ["H", 0.6896, 0.0956, 0.8887], ["H", 0.205, 0.5817, 0.8453], ["H", 0.2641, 0.1486, 0.9144], ["H", 0.0047, 0.4037, 0.9163]]}, "structure_after_r2scan": {"lattice_angstrom": [[10.97, 0.0, 0.0], [-5.485, 9.5, 0.0], [0.0, 0.0, 25.771]], "sites_fractional": [["W", 0.1184, 0.6634, 0.0616], ["S", 0.7848, 0.331, 0.0021], ["S", 0.7852, 0.3303, 0.1233], ["W", 0.2858, 0.9965, 0.0612], ["S", 0.9515, 0.6623, 0.0005], ["S", 0.9527, 0.6645, 0.1226], ["W", 0.118, 0.1632, 0.0615], ["S", 0.7846, 0.8296, 0.0], ["S", 0.7824, 0.827, 0.1206], ["W", 0.2852, 0.4963, 0.0616], ["S", 0.9516, 0.1639, 0.0005], ["S", 0.9514, 0.1627, 0.1224], ["W", 0.4514, 0.8291, 0.0616], ["S", 0.1187, 0.4965, 0.0013], ["S", 0.1187, 0.4968, 0.1228], ["W", 0.4516, 0.3291, 0.0614], ["S", 0.1192, 0.9973, 0.0002], ["S", 0.1192, 0.9962, 0.1217], ["W", 0.6168, 0.6618, 0.0606], ["S", 0.285, 0.3299, 0.0008], ["S", 0.285, 0.3293, 0.1225], ["W", 0.785, 0.9965, 0.0613], ["S", 0.4503, 0.6626, 0.0001], ["S", 0.4515, 0.6624, 0.1222], ["W", 0.6186, 0.1631, 0.062], ["S", 0.2851, 0.8294, 0.0005], ["S", 0.2852, 0.83, 0.1225], ["W", 0.7854, 0.4973, 0.0622], ["S", 0.4532, 0.1632, 0.0006], ["S", 0.4513, 0.1627, 0.1226], ["W", 0.9518, 0.8295, 0.0609], ["S", 0.6185, 0.4952, 0.0002], ["S", 0.6171, 0.4964, 0.1223], ["W", 0.9516, 0.3299, 0.062], ["S", 0.6175, 0.9961, 0.0011], ["S", 0.6186, 0.9956, 0.1226], ["O", 0.1414, 0.615, 0.6777], ["O", 0.398, 0.7627, 0.6492], ["O", 0.0583, 0.4612, 0.3006], ["Si", 0.8948, 0.3845, 0.3203], ["O", 0.108, 0.1194, 0.8143], ["Si", 0.9875, 0.0692, 0.7702], ["O", 0.3824, 0.2649, 0.7904], ["La", 0.2741, 0.3539, 0.3179], ["Si", 0.6336, 0.5343, 0.3834], ["O", 0.8354, 0.9612, 0.7943], ["O", 0.2095, 0.8887, 0.3575], ["Si", 0.4647, 0.2545, 0.4954], ["O", 0.4746, 0.5076, 0.3917], ["O", 0.7475, 0.6883, 0.7879], ["O", 0.2746, 0.8461, 0.448], ["Si", 0.065, 0.9873, 0.6635], ["Si", 0.7094, 0.8076, 0.7735], ["La", 0.973, 0.6585, 0.5905], ["Si", 0.2028, 0.612, 0.3061], ["La", 0.6499, 0.8819, 0.6352], ["O", 0.5075, 0.4092, 0.6088], ["O", 0.3592, 0.1494, 0.5388], ["Si", 0.2965, 0.6165, 0.6799], ["Si", 0.394, 0.4745, 0.4484], ["O", 0.4424, 0.3946, 0.4912], ["Si", 0.0708, 0.2313, 0.4341], ["O", 0.5736, 0.1358, 0.3854], ["O", 0.881, 0.4091, 0.3807], ["La", 0.4124, 0.248, 0.7022], ["O", 0.7734, 0.2373, 0.7199], ["O", 0.6792, 0.8239, 0.7138], ["O", 0.4038, 0.8721, 0.7889], ["O", 0.6772, 0.5719, 0.3241], ["O", 0.9294, 0.9652, 0.2128], ["O", 0.2849, 0.4765, 0.6564], ["O", 0.0054, 0.4599, 0.7583], ["O", 0.1373, 0.1961, 0.2614], ["O", 0.6182, 0.3828, 0.3982], ["O", 0.0634, 0.0859, 0.4451], ["O", 0.2107, 0.1319, 0.6483], ["La", 0.7015, 0.7605, 0.4951], ["O", 0.5617, 0.7566, 0.8068], ["Si", 0.637, 0.5588, 0.5919], ["O", 0.3254, 0.5805, 0.2905], ["O", 0.5054, 0.9394, 0.5677], ["O", 0.3144, 0.2027, 0.8848], ["O", 0.624, 0.2883, 0.4986], ["Si", 0.7594, 0.5155, 0.6866], ["O", 0.2104, 0.652, 0.3686], ["O", 0.9474, 0.8541, 0.5366], ["O", 0.3161, 0.9946, 0.7197], ["O", 0.7979, 0.9737, 0.5455], ["O", 0.5954, 0.7275, 0.2394], ["O", 0.7418, 0.5745, 0.5435], ["O", 0.838, 0.2185, 0.3061], ["La", 0.2706, 0.3354, 0.587], ["Si", 0.047, 0.4303, 0.5118], ["La", 0.3392, 0.9474, 0.6268], ["O", 0.3424, 0.6331, 0.741], ["O", 0.7435, 0.6388, 0.4263], ["Si", 0.7159, 0.2349, 0.6617], ["O", 0.9914, 0.2845, 0.4748], ["O", 0.1913, 0.4726, 0.542], ["O", 0.8111, 0.4443, 0.2849], ["O", 0.9123, 0.0111, 0.3106], ["O", 0.1864, 0.7372, 0.2764], ["Si", 0.2628, 0.1409, 0.8266], ["O", 0.1403, 0.7438, 0.7664], ["Si", 0.8074, 0.315, 0.8665], ["Si", 0.948, 0.991, 0.5639], ["O", 0.1064, 0.9424, 0.2744], ["Si", 0.0518, 0.6086, 0.7299], ["O", 0.7952, 0.6542, 0.2347], ["Si", 0.4035, 0.7242, 0.7942], ["Si", 0.2783, 0.903, 0.772], ["O", 0.0269, 0.9947, 0.7235], ["O", 0.8396, 0.2437, 0.8167], ["Si", 0.2874, 0.8144, 0.3879], ["Si", 0.5901, 0.9996, 0.4006], ["O", 0.0146, 0.2248, 0.3745], ["La", 0.1708, 0.9781, 0.4877], ["O", 0.7472, 0.619, 0.6429], ["Si", 0.1149, 0.8202, 0.3052], ["O", 0.954, 0.7018, 0.3206], ["O", 0.9568, 0.4294, 0.893], ["O", 0.5974, 0.9673, 0.4613], ["O", 0.7356, 0.0183, 0.3758], ["O", 0.5946, 0.679, 0.578], ["O", 0.9033, 0.3923, 0.5428], ["Si", 0.488, 0.2211, 0.3848], ["La", 0.6012, 0.4827, 0.8211], ["O", 0.5463, 0.1633, 0.66], ["O", 0.1892, 0.8099, 0.5561], ["La", 0.3386, 0.7448, 0.515], ["O", 0.6328, 0.4399, 0.7267], ["Si", 0.8114, 0.5919, 0.2893], ["Si", 0.8724, 0.1156, 0.3405], ["O", 0.2336, 0.3685, 0.4294], ["O", 0.7277, 0.3977, 0.8498], ["O", 0.4518, 0.8713, 0.3732], ["O", 0.3132, 0.6282, 0.8432], ["O", 0.2544, 0.9898, 0.8183], ["O", 0.0751, 0.569, 0.4793], ["O", 0.7144, 0.1804, 0.9045], ["Si", 0.0255, 0.0319, 0.2641], ["La", 0.8331, 0.4771, 0.4557], ["O", 0.4467, 0.6266, 0.4726], ["Si", 0.9038, 0.2891, 0.7598], ["O", 0.7602, 0.148, 0.6235], ["O", 0.9145, 0.6133, 0.7101], ["O", 0.3942, 0.1723, 0.4398], ["O", 0.0892, 0.1299, 0.5491], ["O", 0.9909, 0.2091, 0.7465], ["O", 0.7797, 0.4047, 0.6483], ["O", 0.9318, 0.9735, 0.6277], ["O", 0.3974, 0.2338, 0.3398], ["La", 0.7056, 0.1352, 0.5329], ["O", 0.0827, 0.8557, 0.6465], ["H", 0.8976, 0.8661, 0.2083], ["H", 0.7147, 0.6717, 0.2348], ["H", 0.5051, 0.6879, 0.2574], ["H", 0.643, 0.8273, 0.2451], ["H", 0.6864, 0.0907, 0.8889], ["H", 0.2129, 0.5901, 0.8448], ["H", 0.2657, 0.1476, 0.9148], ["H", 0.0008, 0.3937, 0.916]]}, "definitions": "The barrier for holes is the channel's valence edge less the insulator's, and that for electrons is the insulator's conduction edge less the channel's. By our own rule, the glass's valence edge passes over one filled level for every 20 anions, which in oxides usually puts it 0.2 to 0.7 eV under the highest, and with nitrogen can put it further. Its conduction edge passes over up to as many empty levels that are spread over fewer than ten atoms.", "run_times": ["r²SCAN and HSE06 on the channel in our DFT code, 2 runs (3 to 12 atoms): 22 to 28 s each on 16 vCPUs (AMD EPYC, Intel Xeon).", "melt, quench and vibrations of the glass with PET-MAD, 6 runs (114 atoms): 1,766 to 1,977 s each on 4 vCPUs (AMD EPYC).", "r²SCAN relaxation of the glass in our DFT code, 6 runs (114 atoms): 134 to 541 s each on 16 vCPUs (AMD EPYC, Intel Xeon).", "levels of the glass in our DFT code, once with HSE06 and twice with dielectric-dependent PBE0, 6 runs (114 atoms): 305 to 503 s each on 16 vCPUs (AMD EPYC, Intel Xeon).", "melt and quench of the film with PET-MAD, 16 runs (126 atoms): 1,915 to 2,377 s each on 4 vCPUs (AMD EPYC).", "relaxation of the sheet on the film with PET-MAD and D3, 16 runs (162 atoms): 507 to 675 s each on 4 vCPUs (AMD EPYC).", "r²SCAN+rVV10 relaxation of the stack in our DFT code, 16 runs (162 atoms): 67 to 186 s each on 16 vCPUs (AMD EPYC, Intel Xeon)."]}